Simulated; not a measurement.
{"formula": "LaSc4S6", "space_group": "Cmcm", "property": "plasma frequency and Fermi velocity", "method": {"name": "r²SCAN", "program": "The DFT code and BoltzTraP2 26.3.1", "known_error": "In our tests on 28 metals, its plasma frequencies missed the measured ones by 13% in the median and were mostly too high, most of all in the magnets Fe and FeSn, at 1.7 and 2.6 times the measured."}, "notes": ["BoltzTraP2 interpolated the bands from 627 irreducible k-points. The sums over the Fermi surface are at 300 K, without spin–orbit coupling. The plasma frequency is Drude's, unscreened. All electrons are taken to have one mean free path λ, which isn't calculated. Correlations that make electrons heavier are left out."], "values": {"plasma_frequency_eV": 3.03, "rms_fermi_velocity_1e5_m_per_s": 4.4, "resistivity_times_mean_free_path_1e-16_ohm_m2": 24.8, "lowest_plasma_frequency_eV": 0.98, "highest_plasma_frequency_eV": 3.73, "resistivity_times_mean_free_path_along_best_axis_1e-16_ohm_m2": 16.9, "resistivity_times_mean_free_path_along_worst_axis_1e-16_ohm_m2": 185}, "structure": {"cell": {"a": 3.759, "b": 12.199, "c": 19.07}, "sites": [["La", "4c", 0, 0.1561, 0.25], ["Sc", "8f", 0, 0.0947, 0.6232], ["Sc", "8f", 0, 0.3589, 0.5393], ["S", "4a", 0, 0, 0], ["S", "4c", 0, 0.8313, 0.25], ["S", "8f", 0, 0.2683, 0.0863], ["S", "8f", 0, 0.4586, 0.6586]], "relaxed_in": "r²SCAN", "starting_structure": "a calculated one from the Alexandria database"}, "ground_state": {"method": "r²SCAN", "program": "dft", "energy_above_hull_meV_per_atom": 15, "magnetic_order": "none"}, "notes_on_the_results": {"notes": ["The plasma frequency is 3.73 eV along a, 3.56 along b and 0.98 along c, with a root mean square of 3.03. On their own k-mesh, these sums have 0.36 states per eV and atom at the Fermi level.", "The resistivity times λ is 16.9 × 10⁻¹⁶ Ω m² along a, 17.7 along b and 185 along c, with a harmonic mean of 24.8."]}, "run_times": {"this_property": ["r²SCAN single point with band energies, 7 runs (22 atoms, 96 k-points): from 21 s (bands at 50 k-points) to 65 s (bands at 627 k-points) on 16 vCPUs (AMD EPYC), summing to 5.0 min.", "BoltzTraP2, band interpolation and Boltzmann transport, 4 runs (22 atoms, 9 bands): from 3 s (50 irreducible k-points) to 4 s (627 irreducible k-points) on 4 vCPUs (Intel Xeon), summing to 13 s.", "Together these used 80 vCPU-minutes."]}}